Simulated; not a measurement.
{"formula": "K3BAs2", "space_group": "C2/c", "property": "effective masses", "method": {"name": "r²SCAN+rVV10 without spin–orbit coupling or phonons, as the bare bands' conductivity masses, averaged over each edge's carriers at 300 K", "program": "The DFT code and BoltzTraP2 26.3.1", "known_error": "In our tests against HSE06 with spin–orbit coupling, r²SCAN's mean masses were 8% off for the electrons of 12 semiconductors and 13% off for the holes of nine, which were mostly too light."}, "notes": ["A carrier's mass is the harmonic mean over directions.", "The distance to the next band is the least at one k-point, among the states within 0.1 eV of the edge.", "Coordinates of k are in the reciprocal axes of the conventional cell.", "The remaining notes are on the crystal's structure and ground state.", "The gap in r²SCAN+rVV10 is typically 20 to 30% too narrow, by our tests."], "caution": "Some of these results are doubtful; see the notes after them.", "values": {"electron_mass_mₑ": 0.7, "electron_masses_by_direction_mₑ": {"along [10−1]": 0.38, "along [101]": 0.88, "along b": 2.0}, "electron_density_of_states_mass_mₑ": 1.6, "effective_density_of_conduction_states_at_300_K_per_cm3": 5e+19, "conduction_bottom_at": "near k = (0.58, 0, −0.45)", "distance_to_the_next_conduction_band_eV": 0.37, "hole_mass_mₑ": 1.3, "hole_masses_by_direction_mₑ": {"at 10° from [10−1]": 0.84, "along b": 1.5, "at 12° from [101]": 2.2}, "hole_density_of_states_mass_mₑ": 1.4, "effective_density_of_valence_states_at_300_K_per_cm3": 4.3e+19, "valence_top_at": "zone-boundary point k = (0, 1, 0)", "distance_to_the_next_valence_band_eV": 0.01}, "structure": {"cell": {"a": 9.483, "b": 8.987, "c": 9.194, "beta": 111.88}, "sites": [["K", "4e", 0, 0.1475, 0.25], ["K", "8f", 0.2025, 0.4467, 0.982], ["B", "4e", 0, 0.7838, 0.25], ["As", "8f", 0.1324, 0.2214, 0.6424]], "relaxed_in": "r²SCAN+rVV10", "starting_structure": "a calculated one from the Materials Project"}, "ground_state": {"method": "r²SCAN+rVV10", "program": "dft", "energy_above_hull_meV_per_atom": 0, "magnetic_order": "none"}, "notes_on_the_results": {"notes": ["HSE06 puts the conduction bottom at Γ, so the electrons' masses may differ from these."]}, "run_times": {"this_property": ["r²SCAN+rVV10 single point with band energies, 6 runs (12 atoms, 32 k-points): from 10 s (bands at 44 k-points) to 19 s (bands at 285 k-points) on 16 vCPUs (AMD EPYC), summing to 92 s.", "r²SCAN+rVV10 single point with band energies (12 atoms, 32 k-points, bands at 1 k-point): 9 s on 4 vCPUs (AMD EPYC).", "BoltzTraP2, band interpolation and Boltzmann transport (12 atoms, 5 bands, 815 irreducible k-points): 27 s on 4 vCPUs (AMD EPYC).", "Together these used 27 vCPU-minutes."]}}